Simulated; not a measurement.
{"material": "amorphous GeO₂ on 3C-SiC", "family": "amorphous insulators on silicon, germanium and other cubic channels", "design": {"channel": "3C-SiC", "host": "Ge", "guest": null, "share": 0.2, "nitrogen": 0}, "what": "one periodic stack of amorphous GeO₂ and 3C-SiC(001), with two interfaces", "formula": "C60Ge30O80Si70", "method": "A stack is periodic, with two abrupt interfaces on 3C-SiC(001), and has no native oxide, interlayer, hydrogen or fixed charge. Both of the channel's faces end in Si. The insulator has just enough extra anions to take the electrons of the faces' cut bonds. The insulator was melted and quenched between the faces by the learned potential PET-MAD, with every mass set to 25 u, under restraints that keep the channel whole, its back bonds free of anions, the anions apart and the film unpolarised. Then r²SCAN relaxed it for up to about eight steps at one k-point, with the channel's inner planes held, and lined up the two sides by the potentials at their atoms. The insulator's edges are medians over 6 cells of the glass alone, which PET-MAD quenched and r²SCAN relaxed. They are from PBE0 with 1/ε∞ of exact exchange, in one snapshot of PET-MAD's zero-point and 300 K vibrations. The channel's edges are HSE06's at r²SCAN's lattice, with the valence edge raised as spin–orbit coupling raises r²SCAN's. The code is our DFT code, but for the channel's lattice and spin–orbit shift and the glass's ε∞, which are VASP's.", "check_against_measurements": {"summary": "This method failed its check, against internal photoemission from one group on 12 channels and photoemission from seven groups on silicon. Between channels, a change in the insulator's conduction edge over the channel's valence edge was 0.68 eV off (root mean square), where 0.5 was allowed and predicting no change gives 0.70. A change of insulator was 0.69 eV off for electrons, against 0.64, and 0.87 for holes, against 0.92. Without silica, both were about twice as far off as predicting no change. Against internal photoemission, the conduction edges of insulators other than silica lay 0.5 eV too low on silicon, on average, and 0.5 eV too high on germanium. Barriers for holes were 0.7 eV too high on average, and Al₂O₃'s and HfO₂'s on silicon 0.9 to 2.3 eV too high. Nine of the alloy channels weren't compared, SiGe among them. The channel's gap, which the barrier for electrons subtracts, is unchecked, as are the density, the permittivity and the bonds.", "properties": {}}, "caveats": ["The potential feels no long-range field, and it sets where the ions near the interface end up, and so the interface's dipole. Melting eight pairs again in r²SCAN moved their mean barriers by up to 0.7 eV, and the standard errors leave that out.", "A stack has a gap if r²SCAN gives it over 0.3 eV at its one k-point. The others are averaged in, and the mean is unsound if they are the majority.", "By our own rule, a cell is partly crystallised if its cations' strongest Bragg peak is over half a perfect crystal's. Glassy ones have 0.15 to 0.4 of it, and some lie between.", "The hybrid's gaps of these glasses can miss those of real films by about 2 eV either way. Silica's is 9.9 eV against a measured 8.9 (Afanas'ev and Stesmans, 2000)."], "this_stack": {"electron_barrier_ev": 1.132, "hole_barrier_ev": 3.292, "r2scan_gap_at_one_k_point_ev": 1.822}, "mean_of_all_stacks": {"electron_barrier_ev": 0.73, "hole_barrier_ev": 3.694, "percent_with_a_gap": 80.0}, "partly_crystallised": false, "strongest_bragg_peak_of_the_cations": 0.318, "mean_atom_of_the_channel_faces": {"bonds_to_insulator_anions": 2.0, "bonds_to_insulator_cations": 0.0, "bonds_along_the_face": 0.0, "share_with_under_four_bonds": 0.05}, "largest_force_left_ev_angstrom": 0.572, "quench_ps": 14.1, "structure_from_learned_potential": {"lattice_angstrom": [[8.708, 4.354, 0.0], [-4.354, 8.708, 0.0], [0.0, 0.0, 31.767]], "sites_fractional": [["Si", 0.9592, 0.0029, 0.4127], ["Si", 0.3367, 0.1079, 0.4129], ["Si", 0.1989, 0.4044, 0.4092], ["Si", 0.4974, 0.4996, 0.41], ["Si", 0.3967, 0.7979, 0.4095], ["Si", 0.6812, 0.8929, 0.4077], ["Si", 0.6186, 0.206, 0.4081], ["Si", 0.906, 0.303, 0.4099], ["Si", 0.792, 0.596, 0.4097], ["Si", 0.0852, 0.7241, 0.4258], ["C", 0.2544, 0.2473, 0.3788], ["C", 0.3524, 0.9535, 0.3774], ["C", 0.4483, 0.6485, 0.3762], ["C", 0.5531, 0.3521, 0.376], ["C", 0.6497, 0.0501, 0.3749], ["C", 0.7432, 0.7459, 0.3757], ["C", 0.8489, 0.4492, 0.3762], ["C", 0.9462, 0.1514, 0.3762], ["C", 0.0426, 0.857, 0.3821], ["C", 0.1463, 0.5562, 0.3791], ["Si", 0.1018, 0.1976, 0.3435], ["Si", 0.196, 0.9024, 0.3452], ["Si", 0.2941, 0.6006, 0.3439], ["Si", 0.4013, 0.3005, 0.3425], ["Si", 0.4992, 0.0007, 0.3417], ["Si", 0.5966, 0.6975, 0.3418], ["Si", 0.7015, 0.4011, 0.3419], ["Si", 0.7996, 0.1, 0.3413], ["Si", 0.8989, 0.7991, 0.344], ["Si", 0.0018, 0.5032, 0.344], ["C", 0.15, 0.05, 0.3084], ["C", 0.45, 0.15, 0.3084], ["C", 0.35, 0.45, 0.3084], ["C", 0.65, 0.55, 0.3084], ["C", 0.55, 0.85, 0.3084], ["C", 0.85, 0.95, 0.3084], ["C", 0.75, 0.25, 0.3084], ["C", 0.05, 0.35, 0.3084], ["C", 0.95, 0.65, 0.3084], ["C", 0.25, 0.75, 0.3084], ["Si", 0.0, 0.0, 0.2741], ["Si", 0.3, 0.1, 0.2741], ["Si", 0.2, 0.4, 0.2741], ["Si", 0.5, 0.5, 0.2741], ["Si", 0.4, 0.8, 0.2741], ["Si", 0.7, 0.9, 0.2741], ["Si", 0.6, 0.2, 0.2741], ["Si", 0.9, 0.3, 0.2741], ["Si", 0.8, 0.6, 0.2741], ["Si", 0.1, 0.7, 0.2741], ["C", 0.25, 0.25, 0.2399], ["C", 0.35, 0.95, 0.2399], ["C", 0.45, 0.65, 0.2399], ["C", 0.55, 0.35, 0.2399], ["C", 0.65, 0.05, 0.2399], ["C", 0.75, 0.75, 0.2399], ["C", 0.85, 0.45, 0.2399], ["C", 0.95, 0.15, 0.2399], ["C", 0.05, 0.85, 0.2399], ["C", 0.15, 0.55, 0.2399], ["Si", 0.1, 0.2, 0.2056], ["Si", 0.2, 0.9, 0.2056], ["Si", 0.3, 0.6, 0.2056], ["Si", 0.4, 0.3, 0.2056], ["Si", 0.5, 1.0, 0.2056], ["Si", 0.6, 0.7, 0.2056], ["Si", 0.7, 0.4, 0.2056], ["Si", 0.8, 0.1, 0.2056], ["Si", 0.9, 0.8, 0.2056], ["Si", 1.0, 0.5, 0.2056], ["C", 0.15, 0.05, 0.1713], ["C", 0.45, 0.15, 0.1713], ["C", 0.35, 0.45, 0.1713], ["C", 0.65, 0.55, 0.1713], ["C", 0.55, 0.85, 0.1713], ["C", 0.85, 0.95, 0.1713], ["C", 0.75, 0.25, 0.1713], ["C", 0.05, 0.35, 0.1713], ["C", 0.95, 0.65, 0.1713], ["C", 0.25, 0.75, 0.1713], ["Si", 0.0, 0.0, 0.1371], ["Si", 0.3, 0.1, 0.1371], ["Si", 0.2, 0.4, 0.1371], ["Si", 0.5, 0.5, 0.1371], ["Si", 0.4, 0.8, 0.1371], ["Si", 0.7, 0.9, 0.1371], ["Si", 0.6, 0.2, 0.1371], ["Si", 0.9, 0.3, 0.1371], ["Si", 0.8, 0.6, 0.1371], ["Si", 0.1, 0.7, 0.1371], ["C", 0.25, 0.25, 0.1028], ["C", 0.35, 0.95, 0.1028], ["C", 0.45, 0.65, 0.1028], ["C", 0.55, 0.35, 0.1028], ["C", 0.65, 0.05, 0.1028], ["C", 0.75, 0.75, 0.1028], ["C", 0.85, 0.45, 0.1028], ["C", 0.95, 0.15, 0.1028], ["C", 0.05, 0.85, 0.1028], ["C", 0.15, 0.55, 0.1028], ["Si", 0.1003, 0.2022, 0.0693], ["Si", 0.1979, 0.9024, 0.0701], ["Si", 0.2975, 0.5984, 0.0664], ["Si", 0.4028, 0.3012, 0.0658], ["Si", 0.5017, 0.9999, 0.0697], ["Si", 0.5993, 0.6985, 0.0697], ["Si", 0.696, 0.3986, 0.0671], ["Si", 0.798, 0.1017, 0.0687], ["Si", 0.902, 0.7999, 0.0693], ["Si", 0.0037, 0.5003, 0.0676], ["C", 0.1489, 0.0505, 0.0359], ["C", 0.456, 0.1447, 0.0342], ["C", 0.3488, 0.4511, 0.0271], ["C", 0.6464, 0.5527, 0.0347], ["C", 0.55, 0.8489, 0.0371], ["C", 0.8521, 0.9495, 0.0362], ["C", 0.7452, 0.2476, 0.0318], ["C", 0.053, 0.3488, 0.0342], ["C", 0.9539, 0.6542, 0.0329], ["C", 0.2453, 0.7574, 0.0352], ["Si", 0.9933, 0.0199, 0.0033], ["Si", 0.3045, 0.0907, 0.0032], ["Si", 0.1972, 0.3708, 0.9933], ["Si", 0.4997, 0.532, 0.9951], ["Si", 0.3971, 0.8117, 0.0035], ["Si", 0.7042, 0.8844, 0.0043], ["Si", 0.6053, 0.1665, 0.9954], ["Si", 0.8999, 0.3056, 0.0011], ["Si", 0.7981, 0.5982, 0.002], ["Si", 0.0977, 0.7255, 0.9994], ["O", 0.5481, 0.9604, 0.607], ["O", 0.9751, 0.8879, 0.8145], ["O", 0.3007, 0.6691, 0.6569], ["Ge", 0.6385, 0.9182, 0.7834], ["O", 0.8701, 0.9622, 0.5305], ["Ge", 0.0195, 0.9531, 0.4982], ["O", 0.8234, 0.3335, 0.6682], ["O", 0.0128, 0.0716, 0.4563], ["O", 0.8504, 0.4539, 0.9796], ["O", 0.2391, 0.3663, 0.8132], ["O", 0.6935, 0.082, 0.678], ["O", 0.6689, 0.1758, 0.5579], ["Ge", 0.8482, 0.1559, 0.6603], ["O", 0.5564, 0.0697, 0.7665], ["O", 0.0799, 0.4924, 0.5207], ["O", 0.4289, 0.0522, 0.6871], ["Ge", 0.2347, 0.5282, 0.6848], ["Ge", 0.0182, 0.8484, 0.9136], ["O", 0.9362, 0.693, 0.9121], ["O", 0.7635, 0.8548, 0.7485], ["O", 0.1491, 0.6573, 0.9572], ["O", 0.7659, 0.281, 0.7528], ["O", 0.0381, 0.8833, 0.9728], ["O", 0.5771, 0.478, 0.954], ["O", 0.2322, 0.7593, 0.8081], ["O", 0.3528, 0.5989, 0.508], ["O", 0.996, 0.4039, 0.6019], ["O", 0.6627, 0.348, 0.8766], ["Ge", 0.7216, 0.3907, 0.7113], ["O", 0.424, 0.6932, 0.8694], ["O", 0.7339, 0.5687, 0.719], ["O", 0.5784, 0.4312, 0.6177], ["O", 0.3058, 0.3818, 0.6603], ["O", 0.5529, 0.2222, 0.9515], ["Ge", 0.7497, 0.7439, 0.7051], ["O", 0.1436, 0.0263, 0.533], ["O", 0.2578, 0.2231, 0.9768], ["O", 0.9132, 0.1741, 0.83], ["O", 0.9313, 0.6376, 0.4349], ["O", 0.5008, 0.5007, 0.7979], ["Ge", 0.1334, 0.8935, 0.7894], ["O", 0.7507, 0.7442, 0.9787], ["O", 0.8159, 0.939, 0.4342], ["O", 0.2653, 0.0567, 0.4561], ["O", 0.0457, 0.2644, 0.7595], ["O", 0.9045, 0.79, 0.679], ["Ge", 0.8393, 0.1156, 0.5571], ["O", 0.0539, 0.5291, 0.6808], ["Ge", 0.2486, 0.7188, 0.8624], ["O", 0.1233, 0.8745, 0.735], ["Ge", 0.3529, 0.4374, 0.7763], ["O", 0.0591, 0.7983, 0.4754], ["O", 0.1136, 0.4111, 0.9516], ["O", 0.3488, 0.95, 0.9777], ["O", 0.3095, 0.7949, 0.5787], ["O", 0.3691, 0.3707, 0.8945], ["O", 0.347, 0.2565, 0.7513], ["Ge", 0.1999, 0.7695, 0.6221], ["O", 0.6634, 0.0177, 0.9774], ["O", 0.7856, 0.4927, 0.5469], ["O", 0.9727, 0.0858, 0.6936], ["O", 0.5272, 0.7822, 0.7917], ["Ge", 0.5161, 0.0967, 0.5725], ["O", 0.9188, 0.4367, 0.8979], ["O", 0.8897, 0.1013, 0.61], ["O", 0.706, 0.9648, 0.8322], ["O", 0.3487, 0.4479, 0.4347], ["Ge", 0.4017, 0.659, 0.558], ["O", 0.9474, 0.1585, 0.9774], ["Ge", 0.2821, 0.1052, 0.5081], ["O", 0.1463, 0.9169, 0.6475], ["O", 0.1808, 0.8615, 0.8904], ["Ge", 0.686, 0.5453, 0.5898], ["Ge", 0.786, 0.4704, 0.8633], ["O", 0.2821, 0.5405, 0.7372], ["Ge", 0.03, 0.9166, 0.6902], ["O", 0.4012, 0.2098, 0.5977], ["Ge", 0.195, 0.2162, 0.7856], ["Ge", 0.2529, 0.453, 0.5218], ["Ge", 0.9715, 0.5535, 0.632], ["Ge", 0.4083, 0.3762, 0.6157], ["O", 0.0534, 0.3505, 0.4341], ["O", 0.2594, 0.7492, 0.4341], ["O", 0.6439, 0.5474, 0.4343], ["Ge", 0.5386, 0.6493, 0.8293], ["O", 0.2177, 0.0505, 0.8024], ["O", 0.06, 0.6783, 0.6027], ["O", 0.6972, 0.6276, 0.8535], ["O", 0.7963, 0.6018, 0.6299], ["O", 0.9318, 0.2437, 0.5306], ["O", 0.9139, 0.9841, 0.897], ["Ge", 0.8759, 0.0051, 0.8433], ["Ge", 0.4914, 0.1679, 0.7254], ["O", 0.4415, 0.6793, 0.9769], ["O", 0.7601, 0.2528, 0.4343], ["Ge", 0.054, 0.5427, 0.9169], ["O", 0.5746, 0.6704, 0.5691], ["O", 0.6017, 0.7974, 0.677], ["Ge", 0.5666, 0.9662, 0.6613], ["O", 0.326, 0.4902, 0.5776], ["O", 0.2985, 0.2858, 0.5137], ["O", 0.8655, 0.4528, 0.8129], ["O", 0.5508, 0.3291, 0.7067], ["Ge", 0.9468, 0.4104, 0.5487], ["O", 0.4825, 0.1625, 0.435], ["Ge", 0.8963, 0.296, 0.79], ["O", 0.1576, 0.5715, 0.8724], ["O", 0.5412, 0.8474, 0.4342], ["O", 0.4333, 0.0346, 0.5284], ["Ge", 0.5258, 0.3561, 0.914]]}, "structure_after_r2scan": {"lattice_angstrom": [[8.708, 4.354, 0.0], [-4.354, 8.708, 0.0], [0.0, 0.0, 31.767]], "sites_fractional": [["Si", 0.965, 0.9996, 0.4127], ["Si", 0.3346, 0.1043, 0.4136], ["Si", 0.179, 0.3956, 0.4111], ["Si", 0.5305, 0.5103, 0.4045], ["Si", 0.4021, 0.8004, 0.4092], ["Si", 0.686, 0.8944, 0.4073], ["Si", 0.6157, 0.2033, 0.4076], ["Si", 0.8956, 0.2991, 0.4082], ["Si", 0.8039, 0.5989, 0.4075], ["Si", 0.0941, 0.7179, 0.4234], ["C", 0.2504, 0.2455, 0.3801], ["C", 0.3536, 0.9532, 0.3771], ["C", 0.4513, 0.6487, 0.3761], ["C", 0.5522, 0.3518, 0.3758], ["C", 0.6494, 0.05, 0.3746], ["C", 0.7472, 0.7477, 0.375], ["C", 0.8484, 0.4482, 0.3748], ["C", 0.9449, 0.1484, 0.3763], ["C", 0.0468, 0.8556, 0.3815], ["C", 0.1475, 0.5521, 0.3797], ["Si", 0.1001, 0.1964, 0.3435], ["Si", 0.1972, 0.9021, 0.3449], ["Si", 0.2943, 0.5981, 0.3439], ["Si", 0.3969, 0.3001, 0.343], ["Si", 0.4992, 0.001, 0.3416], ["Si", 0.6017, 0.6998, 0.3408], ["Si", 0.7032, 0.4012, 0.3406], ["Si", 0.7996, 0.0987, 0.3413], ["Si", 0.9025, 0.8006, 0.3436], ["Si", 0.0028, 0.502, 0.3432], ["C", 0.15, 0.05, 0.3084], ["C", 0.45, 0.15, 0.3084], ["C", 0.35, 0.45, 0.3084], ["C", 0.65, 0.55, 0.3084], ["C", 0.55, 0.85, 0.3084], ["C", 0.85, 0.95, 0.3084], ["C", 0.75, 0.25, 0.3084], ["C", 0.05, 0.35, 0.3084], ["C", 0.95, 0.65, 0.3084], ["C", 0.25, 0.75, 0.3084], ["Si", 0.0, 0.0, 0.2741], ["Si", 0.3, 0.1, 0.2741], ["Si", 0.2, 0.4, 0.2741], ["Si", 0.5, 0.5, 0.2741], ["Si", 0.4, 0.8, 0.2741], ["Si", 0.7, 0.9, 0.2741], ["Si", 0.6, 0.2, 0.2741], ["Si", 0.9, 0.3, 0.2741], ["Si", 0.8, 0.6, 0.2741], ["Si", 0.1, 0.7, 0.2741], ["C", 0.25, 0.25, 0.2399], ["C", 0.35, 0.95, 0.2399], ["C", 0.45, 0.65, 0.2399], ["C", 0.55, 0.35, 0.2399], ["C", 0.65, 0.05, 0.2399], ["C", 0.75, 0.75, 0.2399], ["C", 0.85, 0.45, 0.2399], ["C", 0.95, 0.15, 0.2399], ["C", 0.05, 0.85, 0.2399], ["C", 0.15, 0.55, 0.2399], ["Si", 0.1, 0.2, 0.2056], ["Si", 0.2, 0.9, 0.2056], ["Si", 0.3, 0.6, 0.2056], ["Si", 0.4, 0.3, 0.2056], ["Si", 0.5, 1.0, 0.2056], ["Si", 0.6, 0.7, 0.2056], ["Si", 0.7, 0.4, 0.2056], ["Si", 0.8, 0.1, 0.2056], ["Si", 0.9, 0.8, 0.2056], ["Si", 1.0, 0.5, 0.2056], ["C", 0.15, 0.05, 0.1713], ["C", 0.45, 0.15, 0.1713], ["C", 0.35, 0.45, 0.1713], ["C", 0.65, 0.55, 0.1713], ["C", 0.55, 0.85, 0.1713], ["C", 0.85, 0.95, 0.1713], ["C", 0.75, 0.25, 0.1713], ["C", 0.05, 0.35, 0.1713], ["C", 0.95, 0.65, 0.1713], ["C", 0.25, 0.75, 0.1713], ["Si", 0.0, 0.0, 0.1371], ["Si", 0.3, 0.1, 0.1371], ["Si", 0.2, 0.4, 0.1371], ["Si", 0.5, 0.5, 0.1371], ["Si", 0.4, 0.8, 0.1371], ["Si", 0.7, 0.9, 0.1371], ["Si", 0.6, 0.2, 0.1371], ["Si", 0.9, 0.3, 0.1371], ["Si", 0.8, 0.6, 0.1371], ["Si", 0.1, 0.7, 0.1371], ["C", 0.25, 0.25, 0.1028], ["C", 0.35, 0.95, 0.1028], ["C", 0.45, 0.65, 0.1028], ["C", 0.55, 0.35, 0.1028], ["C", 0.65, 0.05, 0.1028], ["C", 0.75, 0.75, 0.1028], ["C", 0.85, 0.45, 0.1028], ["C", 0.95, 0.15, 0.1028], ["C", 0.05, 0.85, 0.1028], ["C", 0.15, 0.55, 0.1028], ["Si", 0.1001, 0.2014, 0.0696], ["Si", 0.1982, 0.9024, 0.0702], ["Si", 0.2991, 0.5983, 0.067], ["Si", 0.4035, 0.2998, 0.0665], ["Si", 0.5019, 0.999, 0.0695], ["Si", 0.5998, 0.699, 0.0694], ["Si", 0.6963, 0.3993, 0.0671], ["Si", 0.7971, 0.102, 0.0684], ["Si", 0.902, 0.8006, 0.069], ["Si", 0.0035, 0.5004, 0.0677], ["C", 0.1483, 0.0506, 0.0361], ["C", 0.4545, 0.1438, 0.0344], ["C", 0.3523, 0.4497, 0.0289], ["C", 0.649, 0.5532, 0.0344], ["C", 0.5509, 0.8488, 0.0363], ["C", 0.8506, 0.9504, 0.036], ["C", 0.743, 0.2485, 0.0313], ["C", 0.0519, 0.3482, 0.0347], ["C", 0.9562, 0.6535, 0.0324], ["C", 0.2478, 0.7563, 0.0358], ["Si", 0.9921, 0.0212, 0.0038], ["Si", 0.303, 0.0907, 0.0033], ["Si", 0.2027, 0.3714, 0.9977], ["Si", 0.5021, 0.5296, 0.9959], ["Si", 0.3977, 0.8102, 0.0034], ["Si", 0.7047, 0.8861, 0.0033], ["Si", 0.6009, 0.1666, 0.9955], ["Si", 0.8987, 0.3052, 0.0014], ["Si", 0.8005, 0.5987, 0.0012], ["Si", 0.1008, 0.7299, 0.0006], ["O", 0.5723, 0.9169, 0.61], ["O", 0.0042, 0.8532, 0.8131], ["O", 0.3245, 0.6313, 0.6666], ["Ge", 0.6733, 0.8689, 0.7882], ["O", 0.8946, 0.933, 0.5308], ["Ge", 0.0414, 0.9355, 0.4978], ["O", 0.8593, 0.2894, 0.6697], ["O", 0.0277, 0.057, 0.4565], ["O", 0.8543, 0.4534, 0.9783], ["O", 0.2684, 0.3168, 0.8185], ["O", 0.7281, 0.0373, 0.6788], ["O", 0.6936, 0.1354, 0.5625], ["Ge", 0.8827, 0.1119, 0.6621], ["O", 0.5968, 0.0251, 0.7715], ["O", 0.1021, 0.4603, 0.5189], ["O", 0.4676, 0.0029, 0.6932], ["Ge", 0.265, 0.481, 0.6908], ["Ge", 0.0587, 0.8149, 0.918], ["O", 0.9596, 0.6672, 0.9068], ["O", 0.7944, 0.8134, 0.7506], ["O", 0.1581, 0.6926, 0.9539], ["O", 0.8104, 0.2282, 0.7519], ["O", 0.0362, 0.8825, 0.9755], ["O", 0.5798, 0.4732, 0.9549], ["O", 0.2655, 0.717, 0.8095], ["O", 0.3873, 0.5547, 0.5143], ["O", 0.0332, 0.36, 0.6026], ["O", 0.7137, 0.2995, 0.8899], ["Ge", 0.7587, 0.345, 0.7131], ["O", 0.4631, 0.6882, 0.872], ["O", 0.7684, 0.5226, 0.7212], ["O", 0.6196, 0.3788, 0.6227], ["O", 0.3506, 0.3382, 0.6697], ["O", 0.5329, 0.2214, 0.9526], ["Ge", 0.7854, 0.6987, 0.7081], ["O", 0.1681, 0.9956, 0.5333], ["O", 0.2544, 0.2248, 0.9774], ["O", 0.9424, 0.1323, 0.833], ["O", 0.9398, 0.635, 0.4328], ["O", 0.5344, 0.465, 0.7968], ["Ge", 0.1673, 0.8519, 0.7916], ["O", 0.7537, 0.7453, 0.9779], ["O", 0.8197, 0.9399, 0.4337], ["O", 0.2809, 0.0423, 0.458], ["O", 0.084, 0.2145, 0.7624], ["O", 0.9441, 0.7414, 0.6842], ["Ge", 0.8649, 0.0814, 0.5597], ["O", 0.0857, 0.4713, 0.6835], ["Ge", 0.2871, 0.6984, 0.8648], ["O", 0.1648, 0.8392, 0.7371], ["Ge", 0.3818, 0.394, 0.7826], ["O", 0.0708, 0.7815, 0.474], ["O", 0.14, 0.4437, 0.9574], ["O", 0.3472, 0.9492, 0.9779], ["O", 0.345, 0.7456, 0.5845], ["O", 0.4448, 0.3996, 0.8766], ["O", 0.386, 0.2122, 0.7566], ["Ge", 0.2343, 0.7225, 0.6272], ["O", 0.6626, 0.0204, 0.9766], ["O", 0.8186, 0.4531, 0.5506], ["O", 0.0055, 0.0413, 0.6955], ["O", 0.5696, 0.728, 0.7954], ["Ge", 0.5395, 0.0576, 0.577], ["O", 0.9677, 0.3954, 0.8943], ["O", 0.924, 0.0613, 0.6114], ["O", 0.7422, 0.9172, 0.8365], ["O", 0.2914, 0.4253, 0.4487], ["Ge", 0.4289, 0.5989, 0.566], ["O", 0.9479, 0.1598, 0.9775], ["Ge", 0.3067, 0.0819, 0.511], ["O", 0.1789, 0.8746, 0.6499], ["O", 0.2074, 0.844, 0.8867], ["Ge", 0.7191, 0.4988, 0.5943], ["Ge", 0.8193, 0.4182, 0.8652], ["O", 0.2971, 0.4895, 0.7443], ["Ge", 0.0659, 0.8733, 0.693], ["O", 0.4325, 0.167, 0.6057], ["Ge", 0.2328, 0.1687, 0.7891], ["Ge", 0.2703, 0.421, 0.5038], ["Ge", 0.0072, 0.504, 0.6348], ["Ge", 0.4441, 0.3354, 0.6229], ["O", 0.0343, 0.3446, 0.4339], ["O", 0.2682, 0.7425, 0.4325], ["O", 0.6597, 0.5516, 0.4337], ["Ge", 0.565, 0.5981, 0.8357], ["O", 0.2579, 0.0039, 0.8053], ["O", 0.0928, 0.6345, 0.6076], ["O", 0.7251, 0.5723, 0.8584], ["O", 0.8329, 0.5554, 0.6336], ["O", 0.9551, 0.2079, 0.5319], ["O", 0.9523, 0.9501, 0.8997], ["Ge", 0.9113, 0.962, 0.8469], ["Ge", 0.5298, 0.1219, 0.7306], ["O", 0.4408, 0.6753, 0.9772], ["O", 0.7537, 0.2522, 0.4336], ["Ge", 0.0744, 0.5243, 0.9131], ["O", 0.6046, 0.6206, 0.5742], ["O", 0.642, 0.7516, 0.6779], ["Ge", 0.5999, 0.9207, 0.6641], ["O", 0.3577, 0.4538, 0.5911], ["O", 0.3179, 0.2585, 0.522], ["O", 0.8847, 0.4023, 0.813], ["O", 0.5895, 0.2803, 0.7104], ["Ge", 0.9816, 0.3739, 0.5498], ["O", 0.4794, 0.1665, 0.4341], ["Ge", 0.9322, 0.2469, 0.7914], ["O", 0.2027, 0.5473, 0.8758], ["O", 0.5465, 0.8476, 0.4333], ["O", 0.4568, 0.0082, 0.531], ["Ge", 0.5551, 0.3501, 0.9138]]}, "definitions": "The barrier for holes is the channel's valence edge less the insulator's, and that for electrons is the insulator's conduction edge less the channel's. By our own rule, the glass's valence edge passes over one filled level for every 20 anions, which in oxides usually puts it 0.2 to 0.7 eV under the highest, and with nitrogen can put it further. Its conduction edge passes over up to as many empty levels that are spread over fewer than ten atoms.", "run_times": ["r²SCAN and HSE06 on the channel's crystal in our DFT code (8 atoms): 9 s on 16 vCPUs (AMD EPYC).", "melt, quench and vibrations of the glass with PET-MAD, 6 runs (114 atoms): 2,234 to 2,953 s each on 4 vCPUs (AMD EPYC).", "r²SCAN relaxation of the glass in our DFT code, 6 runs (114 atoms): 148 to 634 s each on 16 vCPUs (AMD EPYC, Intel Xeon).", "levels of the glass in our DFT code, once with HSE06 and twice with dielectric-dependent PBE0, 6 runs (114 atoms): 408 to 4,064 s each on 16 vCPUs (AMD EPYC, Intel Xeon).", "melt and quench of the insulator on the channel with PET-MAD, 10 runs (240 atoms): 772 to 3,277 s each on 16 vCPUs (AMD EPYC, Intel Xeon).", "r²SCAN relaxation of the stack in our DFT code, 10 runs (240 atoms): 94 to 391 s each on 16 vCPUs (AMD EPYC, Intel Xeon)."]}